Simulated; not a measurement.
{"formula": "CuNiF6", "space_group": "R-3", "property": "surface energy and band edges", "of": {"face": "(0 1 -1 2)", "terminations": ["2 F, with CuNi at 0.45 Å beneath it as cut", "2 F, with 2 F at 1.32 Å and CuNi at 1.77 Å beneath it as cut"]}, "method": {"name": "r²SCAN+U (U = 2.4 eV on Ni) on a slab", "program": "dft"}, "notes": ["Those differ slightly, which adds to the error of any difference between the runs, and can by itself fail a check.", "The cut breaks 4.0 Cu–F (1.88 Å) and 4.0 Ni–F (1.89 Å) bonds per nm², for the two new faces together.", "The slab's two sides differ, so its energy and stress are their means, and any pair of numbers is in the order of the terminations.", "With a U, the d or f electrons at a face may have several states, and no other was sought.", "The slab is bare and stoichiometric. A learned potential (PET-OMat) chose its cut.", "The remaining notes are on the crystal's structure and ground state.", "r²SCAN+U can choose the wrong magnetic order, or give one to a crystal that really has none."], "caution": "Some of these results are doubtful; see the notes after them.", "structure": {"cell": {"a": 4.894, "c": 12.991}, "sites": [["Cu", "3a", 0, 0, 0], ["Ni", "3b", 0, 0, 0.5], ["F", "18f", -0.0011, 0.3724, 0.2499]], "relaxed_in": "r²SCAN+U (U = 2.4 eV on Ni)", "starting_structure": "a calculated one from the Materials Cloud three-dimensional crystals database, as copied in the data set Massive Atomic Diversity", "slab": {"atoms": 40, "thickness_A": 17.7, "surface_cell": {"a": 4.89, "b": 5.17, "gamma": 90.0}}}, "values": {"mean_surface_energy_J_per_m2": null, "ionisation_energy_eV": null, "electron_affinity_eV": null}, "ground_state": {"method": "r²SCAN+U", "program": "dft", "energy_above_hull_meV_per_atom": 21, "magnetic_order": "ferrimagnetic", "kind_of_order_is_decided_in_this_method": false}, "notes_on_the_results": {"notes": ["As cut, the slab has an electric field inside, from a polar cut or from charge that passes between its sides, and it wasn't relaxed. Another termination of this face needn't have one. Such a field tilts a slab's levels, and makes its energy depend on its thickness. So its figures are unreliable, and none is given as a value.", "The remaining notes are on the crystal's structure and ground state.", "The crystal has moments on Cu, which has no U, and in our tests on such compounds the gap in r²SCAN+U was typically a third of HSE06's."], "on_the_method": {"known_error": "None applies, since it gives no value."}}, "run_times": {"this_property": ["The learned potential PET-OMat, first guess at the structure, which DFT may not use (8 atoms): 12 s on 4 vCPUs (AMD EPYC).", "The learned potential PET-OMat, screening and relaxations of candidate slabs, 3 runs (at most 96 atoms): from 57 s (1 face) to 5.9 min (14 faces) on 16 vCPUs (AMD EPYC), summing to 8.3 min.", "r²SCAN+U single point, 17 runs (spin-polarised): from 11 s (16 atoms, 90 k-points) to 47 min (40 atoms, 132 k-points, cell with vacuum) on 16 vCPUs (AMD EPYC), summing to 1.7 h.", "r²SCAN+U single point, 5 runs (spin-polarised): from 13 s (8 atoms, 150 k-points) to 52 s (16 atoms, 90 k-points) on 4 vCPUs (AMD EPYC), summing to 2.3 min.", "r²SCAN+U relaxation in a fixed cell, 12 runs (spin-polarised): from 13 s (8 atoms, 150 k-points, 5 steps) to 5.5 min (48 atoms, 32 k-points, cell with vacuum, 6 steps) on 16 vCPUs (AMD EPYC), summing to 25 min.", "r²SCAN+U single point (40 atoms, 20 k-points, spin-polarised, cell with vacuum): 26 min on 16 vCPUs (AMD EPYC).", "r²SCAN+U single point with band energies (40 atoms, 36 k-points, bands at 38 k-points, spin-polarised, cell with vacuum): 2.7 min on 16 vCPUs (AMD EPYC).", "r²SCAN+U single point with band energies (8 atoms, 98 k-points, bands at 1 k-point, spin-polarised): 8 s on 4 vCPUs (AMD EPYC).", "HSE06 single point with band energies, 3 runs (8 atoms, 98 k-points, spin-polarised): from 2.2 min (bands at 2 k-points) to 9.1 min (bands at 1 k-point) on 16 vCPUs (AMD EPYC), summing to 19 min.", "PBEsol+U single point, 6 runs (8 atoms, 3×3×3 k-mesh, spin-polarised): 4 to 32 s each on 4 vCPUs (AMD EPYC), summing to 87 s.", "PBEsol+U search for the lowest filling of the orbitals (8 atoms, 3×3×3 k-mesh, spin-polarised, light settings): 56 s on 4 vCPUs (AMD EPYC).", "HSE06 single point (24 atoms, 16 k-points, spin-polarised, cell with vacuum): 3.9 h on 16 vCPUs (AMD EPYC).", "Together these used 112 vCPU-hours.", "These runs were for 6 cuts of its faces together."]}}